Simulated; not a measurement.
{"formula": "Cs2MgSn3Se8", "space_group": "P2_12_12_1", "property": "the band gap in LAK, TASK, mTASK or HLE17, semilocal stand-ins for a hybrid", "method": {"name": "a meta-GGA made for gaps, starting from the crystal as relaxed in r²SCAN+rVV10", "program": "VASP 6.6.1", "settings": {"functional": "TASK"}, "run_in": "TASK", "in_general": "Each meta-GGA is self-consistent on the ground state's structure and magnetic order, without spin–orbit coupling. Against measured gaps, our mean signed errors for s–p semiconductors and for insulators over 4.5 eV were: TASK +0.1 and −0.5 eV, mTASK +0.4 and +0.5, LAK −0.2 and −2.4, HLE17 −0.3 and −1.7, and r²SCAN −0.6 and −2.5. All were low for oxides with empty d shells, and TASK averaged −0.7 in oxides and fluorides. VASP gives the levels, and our own scripts find the band edges. Any check in GPAW calls Libxc through a wrapper of our own for LAK and HLE17, and makes some of its PAW files afresh."}, "structure": {"cell": {"a": 7.93, "b": 12.675, "c": 18.502}, "sites": [["Cs", "4a", 0.2426, 0.1835, 0.1545], ["Cs", "4a", 0.2483, 0.8753, 0.0524], ["Mg", "4a", 0.0171, 0.998, 0.3459], ["Sn", "4a", 0.0043, 0.4822, 0.6525], ["Sn", "4a", 0.232, 0.4289, 0.9848], ["Sn", "4a", 0.2392, 0.4443, 0.3209], ["Se", "4a", 0.0104, 0.1166, 0.9529], ["Se", "4a", 0.0144, 0.1114, 0.739], ["Se", "4a", 0.0268, 0.8791, 0.2329], ["Se", "4a", 0.035, 0.8737, 0.4564], ["Se", "4a", 0.2338, 0.6254, 0.1571], ["Se", "4a", 0.2379, 0.6258, 0.9519], ["Se", "4a", 0.2466, 0.8637, 0.85], ["Se", "4a", 0.2483, 0.6416, 0.3548]], "relaxed_in": "r²SCAN+rVV10", "starting_structure": "a measured one from the Crystallography Open Database"}, "values": {"band_gap_in_TASK_in_eV": 2.28, "excess_of_the_least_direct_gap_over_the_band_gap_in_TASK_in_eV": 0}, "notes_on_the_results": {"notes": ["Band gap in TASK, by VASP, on the structure that r²SCAN+rVV10 gave: 2.28 eV, direct, at Γ.", "Band gap in r²SCAN+rVV10 itself, by our DFT code in the ground state: 1.65 eV, direct, at Γ."]}, "run_times": {"this_calculation": ["VASP, TASK ground state and band-edge search (56 atoms, 6 k-points): 66 min on 60 vCPUs (AMD EPYC)."]}}